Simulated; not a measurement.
{"formula": "CsInTe2", "space_group": "C2/c", "property": "relaxed structure and ground state", "method": {"name": "LDA", "program": "dft", "in_general": "The crystal is relaxed with density functional theory in a plane-wave PAW code, using LDA, the local density approximation, with spin. DFT starts from a learned potential's guess (PET-MAD or PET-OMat) where that lies near the starting structure, and from the starting structure too where the guess goes far. A few collinear magnetic orders are tried wherever a moment survives, and the relaxation keeps the starting symmetry unless such an order lowers it. All this is at 0 K, for perfectly ordered crystals, without zero-point energy, spin–orbit coupling, a Hubbard U or long-range dispersion forces.", "caveats": ["Spin–orbit coupling, which is left out, may narrow this gap. In our tests on 257 tellurides, pooled over methods from PBE and r²SCAN to hybrids and G₀W₀, it took 0.2 eV off the gap in the median, and up to 0.6.", "Its PAW files were made for PBE, and in tests two programs' LDA formation energies typically differed by 0.01 eV per atom, and by 0.02 in oxides."]}, "structure": {"cell": {"a": 12.178, "b": 12.171, "c": 17.7, "beta": 102.4}, "sites": [["Cs", "8f", 0.0377, 0.2003, 0.3986], ["Cs", "8f", 0.2133, 0.4427, 0.1151], ["In", "8f", 0.0945, 0.1688, 0.661], ["In", "8f", 0.1542, 0.4205, 0.8322], ["Te", "4e", 0, 0.4333, 0.25], ["Te", "4e", 0, 0.9749, 0.25], ["Te", "8f", 0.076, 0.2847, 0.9338], ["Te", "8f", 0.1822, 0.0324, 0.5631], ["Te", "8f", 0.233, 0.2018, 0.2592]], "relaxed_in": "LDA", "starting_structure": "a measured one from the Crystallography Open Database", "before_relaxation": {"space_group": "C2/c", "cell": {"a": 12.355, "b": 12.362, "c": 18.105, "beta": 99.89}, "sites": [["Cs", "8f", 0.0361, 0.1874, 0.3966], ["Cs", "8f", 0.2154, 0.4372, 0.1108], ["In", "8f", 0.1031, 0.1877, 0.6654], ["In", "8f", 0.1458, 0.4369, 0.8336], ["Te", "4e", 0, 0.4222, 0.25], ["Te", "4e", 0, 0.9527, 0.25], ["Te", "8f", 0.0461, 0.3127, 0.9304], ["Te", "8f", 0.2049, 0.0614, 0.5698], ["Te", "8f", 0.235, 0.1878, 0.2507]]}}, "values": {"volume_Å3_per_atom": 40.04, "density_g_per_cm3": 5.21, "formation_energy_eV_per_atom": -0.718, "band_gap_eV": 1.4, "least_direct_gap_eV": 1.4, "magnetic_order": "none"}, "measured": ["Measured at an unlisted temperature: a = 12.355 Å, b = 12.362 Å, c = 18.105 Å and β = 99.89° (Lin et al., Inorganic Chemistry, 2013; COD 4336326). The relaxed volume is 5.9% smaller. In the measured cell, the relaxed fractional coordinates put the farthest atom 0.50 Å from its measured place."], "notes_on_the_results": {"notes": ["Relaxed CsInTe₂: space group C2/c, 32 atoms in the primitive cell, 40.04 Å³ per atom, 5.21 g/cm³", "Neighbours: Cs1 has 8 Te (7 at 3.68 to 4.05 and 1 at 4.66 Å), 2 Cs at 4.22 and 4.40 Å and 1 In at 4.56 Å. Cs2 has 7 Te at 3.80 to 3.99 Å [1 more Te at 4.78 Å]. In1 and In2 have 4 Te at 2.76 to 2.77 Å [InTe₄ tetrahedron, angles 99 to 116°]. Te1, Te2 and Te5 have 2 In at 2.76 to 2.77 Å (100 to 102° apart) and 4 Cs at 3.76 to 3.89 Å. Te3 has 2 In at 2.76 Å (103° apart) and 3 Cs (1 at 3.68, 1 at 3.81 and 1 at 3.99 Å). Te4 has 2 In at 2.77 Å (101° apart) and 4 Cs (3 at 3.68 to 4.05 and 1 at 4.66 Å).", "DFT ends in this structure from a learned potential's guess, which lay near the starting structure.", "Formation energy: −0.718 eV per atom, from bcc Cs (space group Im-3m), tetragonal In (space group I4/mmm) and trigonal Te (space group P3_121).", "Magnetism: no moments survive from a start with parallel spins.", "Band gap (LDA): 1.40 eV, direct, at Γ. The valence bands are as high at a point near k = (0.33, 0.33, 0), to within 0.01 eV. Spin–orbit coupling, which is left out, may narrow this gap. In our tests on 257 tellurides, pooled over methods from PBE and r²SCAN to hybrids and G₀W₀, it took 0.2 eV off the gap in the median, and up to 0.6. Here k is in the reciprocal axes of the conventional cell."]}, "run_times": {"this_calculation": ["The learned potential PET-MAD, first guess at the structure, which DFT may not use (32 atoms): 13 s on 4 vCPUs (AMD EPYC).", "LDA single point (32 atoms, 9 k-points, spin-polarised): 18 s on 16 vCPUs (Intel Xeon).", "LDA relaxation, 2 runs (32 atoms): 59 s (9 k-points, 13 steps) and 60 s (30 k-points, 6 steps) on 16 vCPUs (Intel Xeon).", "LDA single point with band energies, 2 runs (32 atoms, 9 k-points): 28 s (bands at 27 k-points) and 33 s (bands at 32 k-points) on 16 vCPUs (Intel Xeon).", "Together these used 54 vCPU-minutes."]}}